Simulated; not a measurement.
{"series": "Ions by the loss of Me from SiMe₃₋ₙIₙ, in the gas", "what_changes": "the number of Me ligands that I replaces, n", "about": "These values are gathered from the members' own records, and the series may have further members that aren't given here. A pair of members is compared in the methods that have both. The methods disagree on it if two put it in opposite orders, each by more than any stated margin, and it's otherwise too close to tell if one is within that margin. Signs are counted likewise. A percentage is null where the mean size is within the margin. Agreement between methods doesn't show that they're right.", "quantities": [{"quantity": "the threshold at 0 K of dissociative attachment, with the electron on what is lost, in eV", "methods_and_checks": ["A threshold is the least energy that an electron has to bring for the parts at rest, with no barrier or resonance calculated, and a negative one means that the step gives out energy. Single points in PySCF, in a triple-zeta basis with diffuse functions (quadruple zeta for CCSD(T)), on ωB97X-D3(BJ) structures, with a shared spin–orbit shift and, unless the value is vertical, zero-point energy. A member may never have been made. Each ion has the lowest form that any start reached. Other isomers weren't searched for, and may lie lower. Thresholds of attachment aren't checked against measurements."], "members": [{"member": "e⁻ + SiMe3 → SiMe2 + CH3⁻", "ωB97M-V": 2.52, "PBE0-D3(BJ)": 2.91, "r²SCAN-D4": 2.93, "B2GP-PLYP-D3(BJ)": 2.73, "CCSD(T)": 2.59}, {"member": "e⁻ + SiMe2I → SiMeI + CH3⁻", "ωB97M-V": 2.26, "PBE0-D3(BJ)": 2.62, "r²SCAN-D4": 2.63, "B2GP-PLYP-D3(BJ)": 2.46, "CCSD(T)": 2.31}, {"member": "e⁻ + SiMeI2 → SiI2 + CH3⁻", "ωB97M-V": 1.99, "PBE0-D3(BJ)": 2.31, "r²SCAN-D4": 2.29, "B2GP-PLYP-D3(BJ)": 2.16, "CCSD(T)": 2.03}], "agreement": {"margin": 0.05, "all methods": {"on_each_member's_sign": {"agree": 3, "disagree": 0}, "on_each_pair's_order": {"agree": 3, "disagree": 0}}, "PBE0-D3(BJ) against ωB97M-V": {"on_each_member's_sign": {"agree": 3, "disagree": 0}, "on_each_pair's_order": {"agree": 3, "disagree": 0}, "mean_difference": 0.357, "mean_absolute_difference_as_percent_of_the_mean_size": 15.8, "mean_absolute_difference_in_changes_between_members_as_percent_of_their_mean_size": 13.2}, "r²SCAN-D4 against ωB97M-V": {"on_each_member's_sign": {"agree": 3, "disagree": 0}, "on_each_pair's_order": {"agree": 3, "disagree": 0}, "mean_difference": 0.36, "mean_absolute_difference_as_percent_of_the_mean_size": 16.0, "mean_absolute_difference_in_changes_between_members_as_percent_of_their_mean_size": 20.8}, "B2GP-PLYP-D3(BJ) against ωB97M-V": {"on_each_member's_sign": {"agree": 3, "disagree": 0}, "on_each_pair's_order": {"agree": 3, "disagree": 0}, "mean_difference": 0.193, "mean_absolute_difference_as_percent_of_the_mean_size": 8.6, "mean_absolute_difference_in_changes_between_members_as_percent_of_their_mean_size": 7.5}, "CCSD(T) against ωB97M-V": {"on_each_member's_sign": {"agree": 3, "disagree": 0}, "on_each_pair's_order": {"agree": 3, "disagree": 0}, "mean_difference": 0.0533, "mean_absolute_difference_as_percent_of_the_mean_size": 2.4, "mean_absolute_difference_in_changes_between_members_as_percent_of_their_mean_size": 5.7}}}, {"quantity": "the threshold at 0 K of dissociative ionisation, in eV", "methods_and_checks": ["A threshold is the least energy that an electron has to bring for the parts at rest, with no barrier or resonance calculated, and a negative one means that the step gives out energy. Single points in PySCF, in a triple-zeta basis with diffuse functions (quadruple zeta for CCSD(T)), on ωB97X-D3(BJ) structures, with a shared spin–orbit shift and, unless the value is vertical, zero-point energy. A member may never have been made. Each ion has the lowest form that any start reached. Other isomers weren't searched for, and may lie lower. The check that follows covers only the members that are marked as within it. On 16 measured thresholds of dissociative ionisation (of halomethanes, three hydrides and three carbonyls), ωB97M-V is off by a mean of 0.25 eV (2.1%), which passes the limit of 3% that was set beforehand, as do its trends."], "members": [{"member": "e⁻ + SiMe3 → SiMe2⁺ + CH3 + 2 e⁻", "ωB97M-V": 10.32, "PBE0-D3(BJ)": 10.4, "r²SCAN-D4": 10.28, "B2GP-PLYP-D3(BJ)": 10.32, "CCSD(T)": 10.49}, {"member": "e⁻ + SiMe2I → SiMeI⁺ + CH3 + 2 e⁻", "ωB97M-V": 10.62, "PBE0-D3(BJ)": 10.66, "r²SCAN-D4": 10.51, "B2GP-PLYP-D3(BJ)": 10.57, "CCSD(T)": 10.67}, {"member": "e⁻ + SiMeI2 → SiI2⁺ + CH3 + 2 e⁻", "ωB97M-V": 10.8, "PBE0-D3(BJ)": 10.8, "r²SCAN-D4": 10.63, "B2GP-PLYP-D3(BJ)": 10.7, "CCSD(T)": 10.76}], "agreement": {"margin": 0.05, "all methods": {"on_each_member's_sign": {"agree": 3, "disagree": 0}, "on_each_pair's_order": {"agree": 3, "disagree": 0}}, "PBE0-D3(BJ) against ωB97M-V": {"on_each_member's_sign": {"agree": 3, "disagree": 0}, "on_each_pair's_order": {"agree": 3, "disagree": 0}, "mean_difference": 0.04, "mean_absolute_difference_as_percent_of_the_mean_size": 0.4, "mean_absolute_difference_in_changes_between_members_as_percent_of_their_mean_size": 16.7}, "r²SCAN-D4 against ωB97M-V": {"on_each_member's_sign": {"agree": 3, "disagree": 0}, "on_each_pair's_order": {"agree": 3, "disagree": 0}, "mean_difference": -0.107, "mean_absolute_difference_as_percent_of_the_mean_size": 1.0, "mean_absolute_difference_in_changes_between_members_as_percent_of_their_mean_size": 27.1}, "B2GP-PLYP-D3(BJ) against ωB97M-V": {"on_each_member's_sign": {"agree": 3, "disagree": 0}, "on_each_pair's_order": {"agree": 3, "disagree": 0}, "mean_difference": -0.05, "mean_absolute_difference_as_percent_of_the_mean_size": 0.5, "mean_absolute_difference_in_changes_between_members_as_percent_of_their_mean_size": 20.8}, "CCSD(T) against ωB97M-V": {"on_each_member's_sign": {"agree": 3, "disagree": 0}, "on_each_pair's_order": {"agree": 3, "disagree": 0}, "mean_difference": 0.06, "mean_absolute_difference_as_percent_of_the_mean_size": 0.8, "mean_absolute_difference_in_changes_between_members_as_percent_of_their_mean_size": 43.8}}}, {"quantity": "the threshold at 0 K of dissociative attachment, with the electron on what remains, in eV", "methods_and_checks": ["A threshold is the least energy that an electron has to bring for the parts at rest, with no barrier or resonance calculated, and a negative one means that the step gives out energy. Single points in PySCF, in a triple-zeta basis with diffuse functions (quadruple zeta for CCSD(T)), on ωB97X-D3(BJ) structures, with a shared spin–orbit shift and, unless the value is vertical, zero-point energy. A member may never have been made. Each ion has the lowest form that any start reached. Other isomers weren't searched for, and may lie lower. Thresholds of attachment aren't checked against measurements."], "members": [{"member": "e⁻ + SiMe3 → SiMe2⁻ + CH3", "ωB97M-V": 2.25, "PBE0-D3(BJ)": 2.28, "r²SCAN-D4": 2.14, "B2GP-PLYP-D3(BJ)": 2.27, "CCSD(T)": 2.2}, {"member": "e⁻ + SiMe2I → SiMeI⁻ + CH3", "ωB97M-V": 1.22, "PBE0-D3(BJ)": 1.26, "r²SCAN-D4": 1.14, "B2GP-PLYP-D3(BJ)": 1.25, "CCSD(T)": 1.17}, {"member": "e⁻ + SiMeI2 → SiI2⁻ + CH3", "ωB97M-V": 0.33, "PBE0-D3(BJ)": 0.37, "r²SCAN-D4": 0.26, "B2GP-PLYP-D3(BJ)": 0.37, "CCSD(T)": 0.3}], "agreement": {"margin": 0.05, "all methods": {"on_each_member's_sign": {"agree": 3, "disagree": 0}, "on_each_pair's_order": {"agree": 3, "disagree": 0}}, "PBE0-D3(BJ) against ωB97M-V": {"on_each_member's_sign": {"agree": 3, "disagree": 0}, "on_each_pair's_order": {"agree": 3, "disagree": 0}, "mean_difference": 0.0367, "mean_absolute_difference_as_percent_of_the_mean_size": 2.9, "mean_absolute_difference_in_changes_between_members_as_percent_of_their_mean_size": 0.5}, "r²SCAN-D4 against ωB97M-V": {"on_each_member's_sign": {"agree": 3, "disagree": 0}, "on_each_pair's_order": {"agree": 3, "disagree": 0}, "mean_difference": -0.0867, "mean_absolute_difference_as_percent_of_the_mean_size": 6.8, "mean_absolute_difference_in_changes_between_members_as_percent_of_their_mean_size": 2.1}, "B2GP-PLYP-D3(BJ) against ωB97M-V": {"on_each_member's_sign": {"agree": 3, "disagree": 0}, "on_each_pair's_order": {"agree": 3, "disagree": 0}, "mean_difference": 0.03, "mean_absolute_difference_as_percent_of_the_mean_size": 2.4, "mean_absolute_difference_in_changes_between_members_as_percent_of_their_mean_size": 1.0}, "CCSD(T) against ωB97M-V": {"on_each_member's_sign": {"agree": 3, "disagree": 0}, "on_each_pair's_order": {"agree": 3, "disagree": 0}, "mean_difference": -0.0433, "mean_absolute_difference_as_percent_of_the_mean_size": 3.4, "mean_absolute_difference_in_changes_between_members_as_percent_of_their_mean_size": 1.0}}}]}